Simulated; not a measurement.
{"formula": "Sr3IrC4", "space_group": "C2/m", "property": "plasma frequency and Fermi velocity", "method": {"name": "r²SCAN", "program": "The DFT code and BoltzTraP2 26.3.1", "known_error": "In our tests on 28 metals, its plasma frequencies missed the measured ones by 13% in the median and were mostly too high, most of all in the magnets Fe and FeSn, at 1.7 and 2.6 times the measured."}, "notes": ["BoltzTraP2 interpolated the bands from 409 irreducible k-points. The sums over the Fermi surface are at 300 K, without spin–orbit coupling. The plasma frequency is Drude's, unscreened. All electrons are taken to have one mean free path λ, which isn't calculated. Correlations that make electrons heavier are left out."], "values": {"plasma_frequency_eV": 2.37, "rms_fermi_velocity_1e5_m_per_s": 3.76, "resistivity_times_mean_free_path_1e-16_ohm_m2": 34.2, "lowest_plasma_frequency_eV": 1.6, "highest_plasma_frequency_eV": 2.81, "resistivity_times_mean_free_path_along_best_axis_1e-16_ohm_m2": 24.9, "resistivity_times_mean_free_path_along_worst_axis_1e-16_ohm_m2": 67.5}, "structure": {"cell": {"a": 16.376, "b": 3.908, "c": 4.826, "beta": 102.02}, "sites": [["Sr", "2a", 0, 0, 0], ["Sr", "4i", 0.1694, 0, 0.7047], ["Ir", "2d", 0, 0.5, 0.5], ["C", "4i", 0.3391, 0, 0.7979], ["C", "4i", 0.4018, 0, 0.6731]], "relaxed_in": "r²SCAN", "starting_structure": "a calculated one from the Alexandria database"}, "ground_state": {"method": "r²SCAN", "program": "dft", "energy_above_hull_meV_per_atom": 0, "magnetic_order": "none"}, "notes_on_the_results": {"notes": ["The plasma frequency is 2.81 eV along b, 2.52 at 24° from c and 1.60 at 19° from [101], with a root mean square of 2.37. On their own k-mesh, these sums have 0.29 states per eV and atom at the Fermi level.", "The resistivity times λ is 24.9 × 10⁻¹⁶ Ω m² along b, 30.6 at 23° from c and 67.5 at 18° from [101], with a harmonic mean of 34.2."]}, "run_times": {"this_property": ["r²SCAN single point with band energies, 3 runs (8 atoms, 280 k-points): from 9 s (bands at 137 k-points) to 10 s (bands at 409 k-points) on 16 vCPUs (AMD EPYC), summing to 28 s.", "BoltzTraP2, band interpolation and Boltzmann transport, 2 runs (8 atoms, 2 bands): 3 s (137 irreducible k-points) and 3 s (409 irreducible k-points) on 4 vCPUs (AMD EPYC).", "Together these used 7.9 vCPU-minutes."]}}